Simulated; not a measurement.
{"guest": "Hf", "face": "Mo₃Si(110)", "about": "Hf in place of Mo, from the face inwards. That bears on whether it gathers at the face of a growing film of Mo3Si, or is buried in it. The face was cut from the crystal with a = 4.89 Å, with Si outermost.", "method": "Plane-wave PAW DFT in VASP 6.6.1, with its usual datasets at 450 eV. rev-vdW-DF2 made the structures, from the proposals of the learned potential PET-MAD. RPBE, BEEF-vdW and r²SCAN+rVV10 are single points on those, with all lengths scaled to each one's own lattice. The face is an ideal one, in a small cell with no other defect, and energies are electronic unless they say otherwise. The slab is Mo36Si16, 10.1 Å thick with its lowest 16 atoms held, in a cell of 0.68 nm² by 23.9 Å. Its k-mesh is 3×3 for structures and 4×4 shifted for energies, which are extrapolated from a Gaussian smearing of 0.2 eV, and have a dipole correction. The slab's runs have no spin, and each state was tested for a magnet from one start in rev-vdW-DF2. Against rev-vdW-DF2's, lengths are +0.8% in RPBE, +0.4% in BEEF-vdW, -0.2% in r²SCAN+rVV10. The guest is counted from solid Hf, and the atom that it replaces from solid Mo, which needn't be in equilibrium with this compound.", "search": "One Mo atom was replaced in each of 4 of its planes. At each site, PET-MAD relaxed 32 starts up to 1.5 Å off the site, and DFT the lowest one or two that stayed within 2.4 Å of it and left the other atoms on theirs. Any structure in which whole planes of the film had slid was set aside, even if lower, since these values are for the unfaulted film. The guest may be lower between the atoms, on top of the face, or where a neighbour has filled the site, none of which is sought here, and nor is any barrier.", "known_errors": ["Our check against measurements, mostly quoted ones, had only lone atoms in pure metals, with no halogen and only two on a lattice site. It added the interstitials' zero-point energies. For the deepest H's energy against the enthalpy of solution in the bulk, in 14 cases (H), rev-vdW-DF2 was off by a mean 0.11 eV (24% of their mean size), and by 21% in the changes between them, which met our mark. The first figure is 42% in RPBE, 52% in BEEF-vdW and 23% in r²SCAN+rVV10. For the face's state against the deepest, beside the enthalpy of segregation, in 15 cases (C, S, Si and H), rev-vdW-DF2 was off by a mean 0.29 eV (23% of their mean size), and by 56% in the changes between them, which missed our mark. The first figure is 25% in RPBE, 25% in BEEF-vdW and 30% in r²SCAN+rVV10. Those on a lattice site were off by 0.70 eV (50%) and 0.75 eV (79%), against measurements that we had marked beforehand as weak.", "In random samples, the differences between a case's states and tops moved by a mean 0.01 eV (1% of their mean size) and at most 0.10 eV, in 174 cases, with two more k-points each way in rev-vdW-DF2. Lone atoms' formation energies then moved by a mean 0.01 eV (1% of their mean size) and at most 0.14 eV, in 171 cases. The Bader charges' grid wasn't tested.", "Our DFT code, a second code with its own datasets, differed on the energies between states and tops by a mean 0.02 eV (1% of their mean size) and at most 0.14 eV, in 122 cases, and in r²SCAN+rVV10 by a mean 0.02 eV (1% of their mean size) and at most 0.15 eV, in 122 cases. It didn't repeat the formation energies.", "On lattice sites, a larger slab moved those differences in rev-vdW-DF2 by a mean 0.11 eV (13% of their mean size) and at most 0.53 eV, in 18 cases, and the formation energies by a mean 0.09 eV (5% of their mean size) and at most 0.59 eV, in 20 cases.", "Between the atoms, a larger slab moved those differences in rev-vdW-DF2 by a mean 0.08 eV (4% of their mean size) and at most 0.37 eV, in 9 cases, and the formation energies by a mean 0.05 eV (4% of their mean size) and at most 0.20 eV, in 9 cases.", "With three times the starts, on the same potential, 1 of 119 states and 1 of 15 tops were new or over 0.05 eV lower."], "sites": [{"site_under_the_outermost_atoms_Å": 0.6, "the_guest_lies": "in the site", "formation_energy_eV": {"rev-vdW-DF2": -1.12, "RPBE": -1.05, "BEEF-vdW": -1.05, "r²SCAN+rVV10": -1.22, "range": "0.17 eV, 15% of their mean size", "signs": "agree"}, "energy_over_that_at_4.1_Å_eV": {"rev-vdW-DF2": -0.97, "RPBE": -1.01, "BEEF-vdW": -0.97, "r²SCAN+rVV10": -1.05, "range": "0.08 eV, 8% of their mean size", "signs": "agree"}, "in_rev-vdW-DF2": {"move_off_the_site_Å": 0.23, "height_over_the_clean_face's_outermost_atoms_Å": -0.34, "nearest_neighbours_Å": {"Si": [2.67, 2.67, 2.74, 2.95], "Mo": [2.7, 3.01, 3.01, 3.12, 3.12, 3.16, 3.16]}, "bader_charge_e": 1.3, "largest_move_of_a_film_atom_Å": 0.12, "it_and_its_neighbours_Å": "Hf 0.00 0.00 -0.34; Si 2.05 1.67 0.03; Si -0.89 -2.49 0.03; Mo -1.46 1.03 -2.37; Si -2.21 1.57 0.03; Si 0.59 -0.42 -3.20; Mo 2.74 -0.43 -1.53; Mo 1.31 -2.44 -1.53; Mo -0.18 3.10 -0.56; Mo -2.99 -0.86 -0.56; Mo 1.22 2.10 -2.36; Mo -1.58 -1.85 -2.36"}}, {"site_under_the_outermost_atoms_Å": 1.5, "the_guest_lies": "in the site", "formation_energy_eV": {"rev-vdW-DF2": -0.24, "RPBE": -0.14, "BEEF-vdW": -0.16, "r²SCAN+rVV10": -0.29, "range": "0.15 eV, 72% of their mean size", "signs": "agree"}, "energy_over_that_at_4.1_Å_eV": {"rev-vdW-DF2": -0.09, "RPBE": -0.1, "BEEF-vdW": -0.09, "r²SCAN+rVV10": -0.12, "range": "0.03 eV, of values near zero", "signs": "agree"}, "in_rev-vdW-DF2": {"move_off_the_site_Å": 0.13, "height_over_the_clean_face's_outermost_atoms_Å": -1.41, "nearest_neighbours_Å": {"Mo": [2.49, 2.49, 2.98, 2.98, 3.08, 3.08, 3.12, 3.12], "Si": [2.69, 2.69, 2.79, 2.79]}, "bader_charge_e": 1.05, "largest_move_of_a_film_atom_Å": 0.1, "it_and_its_neighbours_Å": "Hf 0.00 0.00 -1.41; Mo -1.42 -2.04 -1.50; Mo 1.42 2.04 -1.50; Si 0.81 -2.11 0.06; Si -0.81 2.11 0.06; Si 2.11 0.01 -3.22; Si -2.11 -0.01 -3.22; Mo -2.81 0.47 -0.53; Mo 2.81 -0.47 -0.53; Mo 0.00 -1.51 -4.09; Mo 0.00 1.51 -4.09; Mo -1.50 2.56 -2.37; Mo 1.50 -2.56 -2.37"}}, {"site_under_the_outermost_atoms_Å": 2.4, "the_guest_lies": "in the site", "formation_energy_eV": {"rev-vdW-DF2": 0.05, "RPBE": 0.17, "BEEF-vdW": 0.12, "r²SCAN+rVV10": 0.06, "range": "0.12 eV, of values near zero", "signs": "agree"}, "energy_over_that_at_4.1_Å_eV": {"rev-vdW-DF2": 0.21, "RPBE": 0.21, "BEEF-vdW": 0.2, "r²SCAN+rVV10": 0.22, "range": "0.02 eV, 10% of their mean size", "signs": "agree"}, "in_rev-vdW-DF2": {"move_off_the_site_Å": 0.05, "height_over_the_clean_face's_outermost_atoms_Å": -2.34, "nearest_neighbours_Å": {"Mo": [2.54, 2.6, 2.92, 2.92, 3.02, 3.02, 3.03, 3.03, 3.07, 3.07], "Si": [2.61, 2.7, 2.8, 2.8]}, "bader_charge_e": 1.09, "largest_move_of_a_film_atom_Å": 0.13, "it_and_its_neighbours_Å": "Hf 0.00 0.00 -2.34; Mo -1.49 1.05 -4.10; Mo 1.47 -1.04 -0.46; Si -0.71 0.50 0.13; Si 2.08 -1.47 -3.22; Si 0.64 2.57 -3.23; Si -2.21 -1.46 -3.23; Mo 2.70 1.11 -2.36; Mo -0.15 -2.92 -2.36; Mo 1.36 0.55 -4.97; Mo -0.06 -1.46 -4.97; Mo -1.56 -1.89 -0.55; Mo 1.27 2.10 -0.55; Mo -2.90 0.56 -1.51; Mo -1.49 2.55 -1.51"}}, {"site_under_the_outermost_atoms_Å": 4.1, "the_guest_lies": "in the site", "formation_energy_eV": {"rev-vdW-DF2": -0.15, "RPBE": -0.04, "BEEF-vdW": -0.08, "r²SCAN+rVV10": -0.17, "range": "0.13 eV, 118% of their mean size", "signs": "agree"}, "in_rev-vdW-DF2": {"move_off_the_site_Å": 0.04, "height_over_the_clean_face's_outermost_atoms_Å": -4.06, "nearest_neighbours_Å": {"Mo": [2.5, 2.55, 3.0, 3.0, 3.01, 3.01, 3.01, 3.01, 3.02, 3.02], "Si": [2.76, 2.76, 2.76, 2.79]}, "bader_charge_e": 1.07, "largest_move_of_a_film_atom_Å": 0.08, "it_and_its_neighbours_Å": "Hf 0.00 0.00 -4.06; Mo -1.43 1.01 -5.83; Mo 1.51 -1.07 -2.31; Si 2.13 1.52 -3.20; Si -0.73 -2.52 -3.20; Si -2.14 1.51 -3.20; Si 0.69 -0.49 -6.72; Mo -0.02 1.52 -1.48; Mo -1.44 -0.49 -1.48; Mo -2.84 -0.99 -4.07; Mo -0.02 3.01 -4.07; Mo 1.41 -2.50 -4.97; Mo 2.83 -0.50 -4.97; Mo 1.38 2.03 -5.81; Mo -1.45 -1.98 -5.81"}}], "run_times": ["rev-vdW-DF2 single points on a crystal at several volumes in VASP, 3 runs (1 to 8 atoms): 280 to 710 s each on 16 vCPUs (AMD EPYC, Intel Xeon).", "RPBE single points on a crystal at several volumes in VASP, 3 runs (1 to 8 atoms): 25 to 120 s each on 16 vCPUs (AMD EPYC).", "BEEF-vdW single points on a crystal at several volumes in VASP, 3 runs (1 to 8 atoms): 420 to 517 s each on 16 vCPUs (AMD EPYC, Intel Xeon).", "r²SCAN+rVV10 single points on a crystal at several volumes in VASP, 3 runs (1 to 8 atoms): 94 to 455 s each on 16 vCPUs (AMD EPYC, Intel Xeon).", "a search with the learned potential PET-MAD, 5 runs (52 atoms): 41 to 43 s each on 16 vCPUs (AMD EPYC, Intel Xeon).", "rev-vdW-DF2 relaxation of a slab in VASP, with the learned potential PET-MAD choosing the steps, 6 runs (52 atoms): 597 to 1,162 s each on 16 vCPUs (AMD EPYC, Intel Xeon).", "rev-vdW-DF2 single point on a slab in VASP, with Bader's charges by critic2, 5 runs (52 atoms): 641 to 930 s each on 16 vCPUs (AMD EPYC).", "RPBE, BEEF-vdW and r²SCAN+rVV10 single points on a slab in VASP, 5 runs (52 atoms): 2,184 to 2,958 s each on 16 vCPUs (AMD EPYC, Intel Xeon).", "rev-vdW-DF2 test for spin in VASP, 5 runs (52 atoms): 1,137 to 2,109 s each on 16 vCPUs (AMD EPYC, Intel Xeon)."]}